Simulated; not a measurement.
{"formula": "In4Ga5Sn", "space_group": "P4/nmm", "property": "plasma frequency and Fermi velocity", "method": {"name": "r²SCAN", "program": "The DFT code and BoltzTraP2 26.3.1", "known_error": "In our tests on 28 metals, its plasma frequencies missed the measured ones by 13% in the median and were mostly too high, most of all in the magnets Fe and FeSn, at 1.7 and 2.6 times the measured."}, "notes": ["BoltzTraP2 interpolated the bands from 10582 irreducible k-points. The sums over the Fermi surface are at 300 K, without spin–orbit coupling. The plasma frequency is Drude's, unscreened. All electrons are taken to have one mean free path λ, which isn't calculated. Correlations that make electrons heavier are left out.", "The remaining notes are on the crystal's structure and ground state.", "r²SCAN puts grey tin, the reference for Sn, about 0.1 eV per atom too far below white tin, the metal (against the real difference in Mehl et al., arXiv:2010.07168). So a metal's formation energy can be about 0.1 eV too high for each Sn atom, as our fit to measured intermetallics also finds, with a wide scatter. That changes its energy above the hull only where elemental Sn is a competing phase."], "values": {"plasma_frequency_eV": 5.66, "rms_fermi_velocity_1e5_m_per_s": 8.29, "resistivity_times_mean_free_path_1e-16_ohm_m2": 13.9, "lowest_plasma_frequency_eV": 5.58, "highest_plasma_frequency_eV": 5.82, "resistivity_times_mean_free_path_along_best_axis_1e-16_ohm_m2": 13.3, "resistivity_times_mean_free_path_along_worst_axis_1e-16_ohm_m2": 14.2}, "structure": {"origin_choice": 2, "cell": {"a": 8.773, "c": 5.996}, "sites": [["In", "8i", 0.25, 0.512, 0.4709], ["Ga", "2c", 0.25, 0.25, 0.7612], ["Ga", "8j", 0.0948, 0.0948, 0.068], ["Sn", "2a", 0.75, 0.25, 0]], "relaxed_in": "r²SCAN", "starting_structure": "a calculated one from the Alexandria database"}, "ground_state": {"method": "r²SCAN", "program": "dft", "energy_above_hull_meV_per_atom": 82, "magnetic_order": "none"}, "notes_on_the_results": {"notes": ["The plasma frequency is 5.58 eV in the ab plane and 5.82 along c, with a root mean square of 5.66. On their own k-mesh, these sums have 0.41 states per eV and atom at the Fermi level.", "The resistivity times λ is 14.2 × 10⁻¹⁶ Ω m² in the ab plane and 13.3 along c, with a harmonic mean of 13.9.", "The remaining notes are on the crystal's structure and ground state.", "The crystal's relaxation began in space group Pmmn with 20 atoms in the primitive cell, and ended within 0.03 Å of the higher symmetry of space group P4/nmm."]}, "run_times": {"this_property": ["r²SCAN single point with band energies, 21 runs (20 atoms, 120 k-points): from 18 s (bands at 39 k-points) to 5.4 min (bands at 1,512 k-points) on 16 vCPUs (Intel Xeon), summing to 50 min.", "BoltzTraP2, band interpolation and Boltzmann transport, 5 runs (20 atoms): from 6 s (9 bands, 39 irreducible k-points) to 19 s (9 bands, 1,408 irreducible k-points) on 4 vCPUs (Intel Xeon), summing to 54 s.", "BoltzTraP2, band interpolation and Boltzmann transport, 2 runs (20 atoms): 48 s (10 bands, 3,872 irreducible k-points) and 6.4 min (9 bands, 10,582 irreducible k-points) on 32 vCPUs.", "Together these used 17 vCPU-hours."]}}